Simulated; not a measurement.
{"formula": "MnAu4Zn", "space_group": "C2/m", "property": "magnetic moments under pressure", "method": {"name": "r²SCAN, from cells of slightly less and more volume with the shape and atoms relaxed, at 0 K", "program": "dft", "known_error": "In our tests of r²SCAN on three strongly magnetic metals, the net moment's fall with pressure was within 12% of the measured one in two of them, but three times too small in YFe₂, and in 29 crystals whose d ln m/d ln V was 1 or more, another meta-GGA found no magnetic order in half, and typically differed by a factor of two in the rest."}, "notes": ["The values leave out spin–orbit coupling.", "The remaining notes are on the crystal's structure and ground state.", "r²SCAN can give a metal moments that are too large, or that the real one lacks, and can choose the wrong order."], "caution": "The crystal's structure or ground state is in some doubt; see the notes after the results.", "structure": {"cell": {"a": 4.687, "b": 9.095, "c": 4.679, "beta": 95.37}, "sites": [["Mn", "2a", 0, 0, 0], ["Au", "4g", 0, 0.3425, 0], ["Au", "4h", 0, 0.1571, 0.5], ["Zn", "2d", 0, 0.5, 0.5]], "relaxed_in": "r²SCAN", "starting_structure": "a calculated one from the Alexandria database"}, "values": {"log_moment_slope_with_log_volume": null, "hydrostatic_bulk_modulus_GPa": null}, "ground_state": {"method": "r²SCAN", "program": "dft", "energy_above_hull_meV_per_atom": 21, "magnetic_order": "antiferromagnetic"}, "notes_on_the_results": {"notes": ["Under pressure the cell has a strain that costs next to nothing, so no slope is given.", "The remaining notes are on the crystal's structure and ground state.", "A non-collinear magnetic order, of which none was calculated, is likely to be lower.", "In its magnetic order, a distortion shifts atoms by up to 0.03 Å, which is averaged out in the structure that is given."]}, "run_times": {"this_property": ["r²SCAN relaxation in a fixed cell, 7 runs (24 atoms, 240 k-points, spin-polarised): from 2.1 min (2 steps) to 4.7 min (3 steps) on 16 vCPUs (Intel Xeon), summing to 23 min."]}}